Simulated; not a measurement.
{"material": "amorphous SiO₂/largely crystalline HfO₂ with an oxide layer of Ag, at 10.9×10¹⁴ cations/cm²", "family": "thinner and thicker dipole layers between amorphous silica and largely crystalline hafnia", "design": {"dopant": "Ag", "codopant": null, "share": 50, "cations": 12}, "added_cations_1e14_per_cm2": {"Ag": 10.88}, "method": "Learned potentials made this structure. NEP89 quenched the two films, and PET-MAD relaxed them, and then, with every mass set to 25 u, melted the middle of the stack at 5000 K, held it at 3200 K for 4.5 ps, cooled it to 1400 K in 9 ps and then to 100 K, and relaxed it. r²SCAN at 500 eV (PAW, Γ point, dipole correction) then relaxed it for up to 12 steps, towards 0.12 eV/Å. Atoms tagged 0 stayed where the potentials put them, and those tagged 2 moved as one body. The undoped stacks' and crystalline oxides' values were calculated beforehand in the DFT code, with the same PAW files. A threshold shift is the vacuum step of a blank, which is the same stack with a layer of HfO₂, less this stack's. The blank's layer has as many cations as this one. What HSE06 adds to the blank is taken from a blank with eight. No cell was tested for whether bonds still join the silica to the hafnia.", "check_against_measurements": "At this dose the method failed its check. With La, Al and Y, mean shifts from the blank were 0.37 V off, where predicting no shift gives 0.29, though the three came out in the measured order. From the stack with no layer, which wasn't the check's zero, they were 0.20 V off. The measured values were interpolated or scaled from other doses, and the other elements and quantities are unchecked at this one. No measured shift was compared for Ag.", "limits": "There is no silicon channel, gate metal or fixed charge, and the layer was put at the interface by hand. The potentials have no explicit long-range electrostatics. PET-MAD's energies favour large dipoles more than r²SCAN's do, so it probably exaggerates differences between layers. The slab's free faces can set its gap. The melt's height is fixed by an assumed volume for each oxide, which the added thickness mostly repeats.", "note": "This is one small glass. Its step scatters from glass to glass by 0.6 to 1.2 V, depending on the layer, so only the mean of many is a prediction. A state's shares are as the DFT code divides it among the atoms, and another division would give other shares.", "zero_of_the_shifts": "The blank only adds HfO₂ to HfO₂, which should shift nothing, yet its vacuum step lies 0.41 ± 0.05 V from that of the stack with no layer, for an unknown cause. So the zero of these shifts is unsure by about that much, and those from the blank were mostly more negative than the measured ones.", "threshold_shift_of_all_cells_V": {"mean": -1.134, "standard_error": 0.082, "cells": 111, "mean_from_the_stack_with_no_layer": -0.73}, "r2SCAN": {"vacuum_step_hafnia_less_silica_eV": -0.135, "slab_gap_eV": 1.462, "highest_filled_state_shares": {"Si": 0.0, "O": 0.44, "Hf": 0.03, "Ag": 0.53}, "lowest_empty_state_shares": {"Si": 0.06, "O": 0.37, "Hf": 0.01, "Ag": 0.56}, "threshold_shift_V": -1.128, "largest_force_left_eV_per_angstrom": 0.169, "dopants": {"Ag": {"effective_coordination_number": 2.64, "oxygen_bond_angstrom": 2.263, "share_of_its_oxygens_on_Si": 0.45, "share_of_its_oxygens_on_Hf": 0.73}}, "Si_O_Si_bridges": 44, "oxygens_on_one_Si": 8, "O_O_bonds": 0}, "structure_from_the_learned_potentials": {"cell_angstrom": [10.5, 10.5, 30.0], "elements": "Si Si O O Si O Si O Si Si O O O O O O Si O O Si O O Si O O O O O Si O O O O Si O O Si Si O O Si O Si Si O O Si Si O O O O O O Si O O O O O O O Si O O Si O Si Si O O Si O O O Hf Hf O Hf Hf O Hf Hf O O O O O O Hf O O O O O O O O O Hf Hf O O O Hf Hf O O O Hf O O O O Hf O Hf O O Hf Hf O Hf Hf Hf Hf O O O O O Hf O Hf O O O O O Hf O O O Hf Ag Ag Ag O Ag Ag O Ag O Ag Ag Ag Ag Ag O Ag O O", "tags": "101011110001111000100001101100000001100111100011101010011100011000010001112212221112122122111221222121121112122221211122121121211122221121211122111111111111111111", "positions_angstrom": [[1.826, 6.182, 15.856], [3.743, 7.962, 6.376], [0.268, 0.293, 12.445], [6.683, 7.696, 8.271], [9.746, 9.499, 12.455], [1.274, 7.836, 9.703], [6.659, 9.509, 12.192], [2.692, 5.611, 9.473], [7.82, 4.75, 7.429], [2.595, 2.684, 7.705], [5.491, 1.182, 6.542], [3.318, 2.835, 15.307], [8.112, 5.765, 12.439], [2.973, 0.86, 12.902], [6.287, 9.783, 10.6], [7.615, 5.301, 8.947], [2.109, 6.927, 8.685], [10.08, 1.79, 8.542], [6.207, 6.658, 10.687], [6.416, 6.373, 9.155], [4.412, 10.348, 8.504], [3.906, 3.559, 8.024], [4.159, 0.345, 6.968], [3.119, 4.199, 12.91], [5.535, 5.317, 12.78], [9.396, 4.462, 7.266], [4.402, 0.992, 10.808], [5.109, 2.608, 12.714], [6.806, 7.455, 6.659], [1.114, 6.364, 7.553], [6.284, 1.548, 9.039], [2.072, 2.208, 9.142], [2.573, 7.153, 5.524], [4.028, 4.717, 9.145], [5.128, 5.672, 8.492], [1.331, 0.123, 14.784], [0.003, 8.862, 9.585], [6.64, 1.864, 7.473], [7.368, 5.939, 6.404], [2.505, 5.694, 17.261], [1.404, 0.946, 13.426], [10.265, 8.535, 13.62], [2.356, 3.579, 14.266], [9.496, 8.738, 6.731], [3.752, 9.564, 6.076], [1.523, 3.654, 7.032], [4.476, 1.122, 12.406], [0.652, 1.532, 9.69], [4.458, 4.153, 10.618], [0.493, 5.216, 5.336], [8.158, 9.988, 12.596], [6.892, 3.44, 7.196], [1.65, 4.892, 14.869], [9.544, 8.254, 8.292], [1.056, 6.641, 5.961], [9.687, 8.771, 10.976], [0.682, 10.368, 9.622], [0.186, 2.435, 10.937], [3.296, 7.754, 7.94], [2.926, 1.389, 6.815], [8.011, 1.134, 7.076], [5.558, 10.497, 13.012], [4.606, 4.101, 12.247], [10.473, 7.84, 5.779], [5.292, 7.533, 6.043], [9.605, 1.288, 7.048], [10.063, 10.273, 6.666], [5.389, 0.358, 9.71], [0.107, 3.94, 6.328], [7.954, 8.522, 6.189], [10.096, 2.412, 5.939], [6.661, 6.403, 12.222], [2.834, 7.725, 19.295], [7.085, 2.238, 16.861], [1.823, 4.048, 22.847], [8.543, 0.547, 24.229], [6.772, 9.312, 19.17], [4.541, 7.553, 22.654], [3.296, 0.55, 24.238], [5.957, 2.299, 23.128], [7.073, 5.714, 17.17], [1.471, 9.312, 19.05], [0.657, 8.856, 15.54], [9.794, 4.052, 22.643], [10.452, 2.307, 20.974], [9.793, 0.55, 22.647], [4.592, 2.303, 24.605], [0.3, 7.551, 18.95], [4.542, 0.553, 22.651], [0.71, 5.8, 23.129], [9.417, 9.284, 16.252], [0.384, 4.408, 18.786], [5.804, 2.348, 21.0], [9.791, 7.551, 22.644], [1.822, 7.552, 22.849], [5.485, 9.266, 20.87], [9.84, 2.302, 24.603], [7.4, 9.3, 24.653], [7.4, 5.795, 24.658], [7.002, 5.8, 19.193], [5.957, 9.3, 23.131], [8.298, 9.29, 20.767], [6.222, 9.193, 17.174], [2.15, 2.3, 24.664], [9.444, 7.624, 20.508], [9.584, 0.43, 20.515], [5.594, 7.383, 19.035], [2.151, 9.3, 24.663], [0.362, 9.263, 20.981], [3.295, 7.55, 24.24], [7.072, 0.549, 22.837], [4.542, 4.057, 22.653], [1.822, 0.55, 22.85], [0.216, 0.401, 18.901], [0.709, 2.299, 23.132], [3.291, 2.446, 20.126], [6.768, 2.297, 18.799], [5.702, 5.77, 21.004], [9.841, 9.296, 24.603], [8.546, 7.546, 24.23], [9.752, 4.173, 20.466], [7.399, 2.297, 24.652], [4.348, 0.732, 20.538], [4.349, 7.39, 20.529], [0.708, 9.299, 23.132], [1.634, 6.002, 19.164], [7.072, 4.05, 22.838], [3.198, 5.524, 20.37], [8.049, 7.642, 18.962], [2.547, 7.513, 15.283], [7.069, 7.548, 22.845], [3.295, 4.049, 24.24], [9.841, 5.797, 24.6], [8.545, 4.047, 24.228], [2.835, 10.138, 20.184], [8.126, 3.708, 19.361], [4.592, 5.8, 24.615], [5.448, 0.638, 18.905], [2.149, 5.8, 24.66], [4.471, 3.971, 20.557], [1.895, 9.489, 17.112], [0.522, 5.834, 20.99], [4.594, 9.302, 24.609], [5.955, 5.797, 23.136], [4.832, 5.536, 16.949], [8.359, 0.559, 16.476], [9.241, 4.056, 11.555], [1.203, 2.555, 13.708], [5.279, 2.626, 15.958], [5.901, 10.296, 15.366], [7.97, 0.74, 19.296], [9.284, 5.213, 17.094], [8.473, 5.827, 20.662], [9.286, 6.374, 14.244], [7.95, 7.652, 16.45], [1.483, 2.249, 18.813], [2.875, 0.912, 16.503], [1.512, 4.194, 11.064], [6.478, 7.972, 12.75], [4.261, 8.345, 16.528], [5.558, 4.09, 18.88], [0.286, 6.736, 16.016]]}, "structure_after_r2SCAN": {"cell_angstrom": [10.5, 10.5, 30.0], "elements": "Si Si O O Si O Si O Si Si O O O O O O Si O O Si O O Si O O O O O Si O O O O Si O O Si Si O O Si O Si Si O O Si Si O O O O O O Si O O O O O O O Si O O Si O Si Si O O Si O O O Hf Hf O Hf Hf O Hf Hf O O O O O O Hf O O O O O O O O O Hf Hf O O O Hf Hf O O O Hf O O O O Hf O Hf O O Hf Hf O Hf Hf Hf Hf O O O O O Hf O Hf O O O O O Hf O O O Hf Ag Ag Ag O Ag Ag O Ag O Ag Ag Ag Ag Ag O Ag O O", "tags": "101011110001111000100001101100000001100111100011101010011100011000010001112212221112122122111221222121121112122221211122121121211122221121211122111111111111111111", "positions_angstrom": [[1.158, 6.027, 15.832], [3.743, 7.962, 6.376], [0.183, 0.232, 12.448], [6.683, 7.696, 8.271], [9.628, 9.473, 12.405], [1.268, 7.835, 9.698], [6.55, 9.516, 12.183], [2.685, 5.608, 9.453], [7.82, 4.75, 7.429], [2.595, 2.684, 7.705], [5.491, 1.182, 6.542], [3.067, 3.231, 15.272], [7.875, 5.668, 12.463], [2.868, 0.79, 12.892], [6.199, 9.776, 10.587], [7.615, 5.301, 8.947], [2.109, 6.927, 8.685], [10.08, 1.79, 8.542], [6.138, 6.652, 10.673], [6.416, 6.373, 9.155], [4.412, 10.348, 8.504], [3.906, 3.559, 8.024], [4.159, 0.345, 6.968], [2.841, 4.248, 12.778], [5.269, 5.388, 12.774], [9.396, 4.462, 7.266], [4.36, 1.052, 10.797], [4.883, 2.648, 12.763], [6.806, 7.455, 6.659], [1.114, 6.364, 7.553], [6.284, 1.548, 9.039], [2.072, 2.208, 9.142], [2.573, 7.153, 5.524], [4.028, 4.717, 9.145], [5.128, 5.672, 8.492], [1.248, -0.005, 14.817], [-0.002, 8.866, 9.577], [6.64, 1.864, 7.473], [7.368, 5.939, 6.404], [1.577, 5.412, 17.272], [1.31, 0.845, 13.472], [10.066, 8.437, 13.516], [2.04, 3.664, 14.15], [9.496, 8.738, 6.731], [3.752, 9.564, 6.076], [1.523, 3.654, 7.032], [4.353, 1.132, 12.406], [0.651, 1.522, 9.693], [4.402, 4.131, 10.612], [0.493, 5.216, 5.336], [8.053, 9.991, 12.528], [6.892, 3.44, 7.196], [1.112, 4.89, 14.638], [9.544, 8.254, 8.292], [1.056, 6.641, 5.961], [9.611, 8.785, 10.908], [0.695, 10.36, 9.597], [0.154, 2.411, 10.933], [3.296, 7.754, 7.94], [2.926, 1.389, 6.815], [8.011, 1.134, 7.076], [5.454, 10.516, 12.979], [4.385, 4.13, 12.252], [10.473, 7.84, 5.779], [5.292, 7.533, 6.043], [9.605, 1.288, 7.048], [10.063, 10.273, 6.666], [5.352, 0.387, 9.722], [0.107, 3.94, 6.328], [7.954, 8.522, 6.189], [10.096, 2.412, 5.939], [6.468, 6.399, 12.238], [1.703, 7.528, 19.358], [6.484, 1.921, 16.918], [0.662, 3.82, 22.782], [7.382, 0.319, 24.164], [5.756, 9.042, 19.179], [3.381, 7.325, 22.589], [2.135, 0.322, 24.174], [4.796, 2.071, 23.063], [6.202, 5.44, 17.134], [0.37, 9.104, 19.0], [0.212, 8.772, 15.494], [8.633, 3.824, 22.578], [9.36, 2.059, 20.908], [8.632, 0.322, 22.582], [3.431, 2.075, 24.54], [-0.778, 7.314, 18.861], [3.381, 0.325, 22.586], [-0.451, 5.572, 23.064], [8.901, 9.124, 16.054], [-0.699, 4.175, 18.71], [4.675, 2.105, 20.926], [8.63, 7.323, 22.579], [0.662, 7.323, 22.784], [4.348, 9.062, 20.782], [8.68, 2.074, 24.538], [6.24, 9.072, 24.588], [6.239, 5.567, 24.593], [5.935, 5.56, 19.116], [4.796, 9.072, 23.066], [7.204, 9.005, 20.736], [5.535, 9.003, 17.149], [0.989, 2.072, 24.599], [8.391, 7.359, 20.442], [8.454, 0.19, 20.471], [4.52, 7.155, 18.95], [0.99, 9.072, 24.598], [-0.758, 9.039, 20.926], [2.134, 7.322, 24.176], [5.911, 0.321, 22.772], [3.381, 3.829, 22.588], [0.661, 0.322, 22.786], [-1.006, 0.11, 18.791], [-0.451, 2.071, 23.067], [2.177, 2.246, 20.065], [5.695, 2.068, 18.725], [4.607, 5.532, 20.937], [8.681, 9.068, 24.538], [7.385, 7.318, 24.165], [8.667, 3.931, 20.41], [6.238, 2.069, 24.587], [3.228, 0.52, 20.448], [3.273, 7.141, 20.459], [-0.452, 9.071, 23.067], [0.57, 5.779, 19.076], [5.912, 3.822, 22.773], [2.115, 5.288, 20.283], [6.999, 7.4, 18.908], [2.007, 7.341, 15.392], [5.908, 7.319, 22.78], [2.134, 3.821, 24.175], [8.68, 5.569, 24.535], [7.384, 3.819, 24.163], [1.65, 10.025, 20.147], [7.033, 3.42, 19.391], [3.431, 5.572, 24.55], [4.238, 0.488, 18.701], [0.988, 5.572, 24.595], [3.384, 3.743, 20.476], [1.131, 9.345, 17.2], [-0.582, 5.615, 20.913], [3.433, 9.074, 24.544], [4.794, 5.569, 23.071], [4.006, 5.063, 16.635], [7.858, 0.347, 16.537], [9.127, 3.969, 11.64], [1.058, 2.453, 13.668], [4.844, 2.403, 15.821], [5.429, 10.087, 15.317], [6.752, 0.487, 19.401], [8.314, 4.823, 17.087], [7.383, 5.582, 20.583], [8.829, 6.179, 14.31], [7.396, 7.478, 16.474], [0.375, 1.948, 18.745], [2.906, 0.342, 16.735], [1.32, 4.268, 10.947], [6.335, 7.981, 12.737], [3.727, 8.067, 16.446], [4.493, 3.855, 18.791], [-0.339, 6.673, 15.903]]}, "run_times": ["melt and quench of 2 cells with the learned potential PET-MAD, 64 runs (162 atoms): 2,714 to 6,648 s each on 4 vCPUs (AMD EPYC, Intel Xeon).", "r²SCAN relaxation, 126 runs (162 atoms): 126 to 1,139 s each on 16 vCPUs (AMD EPYC, Intel Xeon).", "HSE06 single point, 3 runs (162 atoms): 479 to 527 s each on 16 vCPUs (AMD EPYC)."]}